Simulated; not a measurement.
{"formula": "LiCoO2", "space_group": "R-3m", "property": "the elastic constants, and the bulk, shear and Young's moduli", "method": {"name": "small strains, starting from the crystal as relaxed in revPBE", "program": "our DFT code", "run_in": "revPBE", "as_run": ["Our DFT code strained the relaxed crystal, in revPBE."], "by_quantity": ["bulk modulus: revPBE, Hill's mean"], "in_general": "The cell is strained slightly along each independent direction, its atoms are relaxed, and the elastic constants are read from the stresses, in the ground state's own method and magnetic order. The moduli are Hill's means for a dense polycrystal at 0 K. They say how a perfect crystal gives at first, and nothing of when it yields or breaks. Our DFT code, VASP or ABINIT gives the forces and stresses, and our own scripts fit the constants to them. Outside our DFT code they also relax the atoms, and they correct VASP's stress for its cutoff."}, "notes": ["Our DFT code strained the relaxed crystal, in revPBE."], "values": {"bulk_modulus_in_GPa": 138, "shear_modulus_in_GPa": 79, "Young's_modulus_in_GPa": 198}, "structure": {"cell": {"a": 2.869, "c": 14.194}, "sites": [["Li", "3a", 0, 0, 0], ["Co", "3b", 0, 0, 0.5], ["O", "6c", 0, 0, 0.2386]], "relaxed_in": "revPBE", "starting_structure": "a measured one from the Crystallography Open Database"}, "notes_on_the_results": {"notes": ["Elastic constants in GPa (atoms relaxed under strains of about 1%, x along a and y in the plane of a and b): C₁₁ = 329, C₁₂ = 92.8, C₁₃ = 57.5, C₃₃ = 208, C₄₄ = 47.1, C₁₄ = −7.7.", "A polycrystal, by Hill's mean: bulk modulus 138 GPa, shear modulus 78.6 GPa, Young's modulus 198 GPa, Poisson's ratio 0.26."]}, "run_times": {"this_calculation": ["Our DFT code, revPBE relaxation in a fixed cell for the elastic constants, 4 runs (4 atoms, 500 k-points): from 5 s (4 steps) to 8 s (5 steps) on 4 vCPUs (Intel Xeon), summing to 23 s."]}}